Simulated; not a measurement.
{"film": "amorphous InGaZnO₄ of low density (5.24 g/cm³)", "defect": "two H in an oxygen vacancy", "series": "Pairs of H in oxygen vacancies in amorphous InGaZnO₄ of low density (5.24 g/cm³), from site to site", "method": "Plane-wave PAW DFT in our DFT code, at the one k-point (¼, ¼, ¼) and at the film's own fixed lattice. r²SCAN found the structures, with the middle of a smooth cutoff at 330 eV in the searches and then at 540 eV. HSE06, DD-PBE0 and HISS are single points at those structures, at 510 eV. DD-PBE0 has 1/ε∞ = 0.307 of exact exchange, by the film's calculated ε∞, and HISS is a double range-separated hybrid. An even number of electrons was relaxed without spin, and then tested for a lower magnetic state in r²SCAN, but in the hybrids only at saddles with a narrow gap. \"HSE06, relaxed\" is no single point, but has each structure converged again in HSE06. At each charge DFT relaxed starting structures about the site, and for a full shell that stayed there a learned potential proposed more. The lowest form at the site was taken, which needn't be the lowest in the cell. Where hops were searched, it then settled, step by step, into any lower minimum that it reaches with its electrons kept, either over less than 0.2 eV or, if that minimum is no hop away, by a way no higher than its lowest hop. Values are for the settled form unless they say otherwise. At charge 0 only forms with both H on metals were searched, and others may lie lower. At +2, which was searched less widely, the pair is H₂, or one H on metal with a hydroxyl near it. A formation energy has the Fermi level at the conduction edge, counts O from ½O₂ and H from ½H₂ at rest, and has Kumagai and Oba's correction for a charge's images. A level (q/q′) is the Fermi level at which those charges tie. Levels are counted from the same method's conduction edge in the perfect cell, with its atoms at rest, so a negative one is in the gap and a positive one in the band. That edge is at Γ, from a 2×2×2 mesh. Electrons that spread over more than a quarter of the atoms are the band's, and give no value. Atoms' shares and charges, lengths and harmonic wavenumbers are r²SCAN's. A free energy adds the ideal gas and three modes for each atom that comes or goes, and no other change in the film's vibrations or edges. To see whether the glass itself had relaxed, each full shell's form was undone, with any missing O put back in the best of up to 25 holes. A form one hop away wasn't, and may include such a gain. It's the end of one of the lowest few hops, and others may end lower. In, Ga and Zn count as bonded to O within 2.65, 2.35 and 2.5 Å, and to H within 2.45, 2.2 and 2.25. A bond to O is broken or made if it passes that by 0.15 Å on both sides. Coordinates are in Å from the O, the vacant site, the H or the middle of two H.", "film's_making": "The film is modelled by 8 cubic, periodic and stoichiometric cells of 168 atoms, with no surface and no hydrogen of their own. A learned potential cooled each from a melt, at 10 K/ps from 1,900 to 700 K, in a swollen box that it then released, which left it less dense, with wider voids. r²SCAN relaxed the cells to zero pressure, though a cube keeps a shear stress of about 1 GPa, and aged them: it put a vacancy (neutral, and +2) or a proton at each O, or a hydride beside each metal atom, relaxed, undid that and relaxed again, and kept any form that was over 0.04 eV lower with no O–O or metal–metal bond. A wider search can still find lower ones. A sputtered or ALD film isn't made so, and its structure may differ.", "known_errors": "At 34 sites r²SCAN's search was repeated with twice the effort and another seed. Of their 60 forms, 49 kept their energy within 0.05 eV. Seven came out lower, by up to 0.4 eV (about 30% of r²SCAN's gap), and four higher, by up to 0.75. Forms in five compositions were relaxed again in cells eight times as large, in r²SCAN at the lower cutoff and with no new search. Some bare vacancies then gave their electrons to the band, and fell by 0.4 to 1.5 eV (30% of r²SCAN's gap or more), so the small cell can hold forms that a film wouldn't. They were all three neutral ones whose filled level lay within 0.3 eV of the conduction edge, three of 13 from there to 0.7, and seven of nine at +1 within 0.6, but none of 13 deeper forms. With electrons kept at the defect, 39 levels moved by 0.05 eV (root mean square; 4% of that gap), and 81 formation energies by 0.06, but 20 others, in which more than five atoms move over 0.5 Å, by 0.18 (15%). At the same structures, 16 r²SCAN levels differed in VASP by 0.04 eV, and 40 formation energies by 0.07 (root mean squares; 3 and 5% of the gap). From each method's conduction edge, 29 levels lay on average 0.57 eV higher in r²SCAN than in the RPA with G₀W₀'s edge, and 0.40 higher in HSE06 (19 and 14% of G₀W₀'s gap). DD-PBE0's and HISS's differed from the RPA's by 2 and 5% of it (root mean squares), though their gaps are 17% wider.", "lab_check": "We found no measured thermodynamic level or formation energy of this defect in an amorphous film, so those and their trends with composition are unchecked. HSE06's gap of amorphous InGaZnO₄ is 21% under measured ones, and DD-PBE0's and HISS's are 8 to 9% over.", "cell": {"atoms": "In24 Ga24 Zn24 O96", "side_Å": 13.43, "film's_density_g/cm³": 5.24}, "site": "cell 7, site 142 (Ga2Zn2), an O that was chosen at random, apart from its cell's others", "that_O_in_the_perfect_film": {"its_metals_(and_how_many_O_each_has)": "Ga at 1.86 Å (4 O), Ga at 1.90 Å (4 O), Zn at 2.03 Å (4 O), Zn at 2.27 Å (4 O)", "Bader_charge_e": -1.33, "electron's_potential_energy_over_the_mean_at_O_eV": -0.65, "atoms_within_3.5_Å_xyz": "O 0.00 0.00 0.00; Ga 0.49 -1.02 1.47; Ga 1.27 0.97 -1.04; Zn -1.80 -0.39 -0.85; Zn -0.78 2.04 0.63; O 0.47 2.60 -0.67; O 0.49 0.15 2.87; O -2.55 1.41 0.08; O 2.96 0.52 -0.50; O 1.94 -2.07 1.13; O -0.76 -2.32 1.89; O 1.23 0.49 -2.82; O -1.94 0.64 -2.48; O -2.72 -1.96 -0.47"}, "cell's_gap_eV": {"r²SCAN": 1.35, "HSE06": 2.48, "DD-PBE0": 3.72, "HISS": 3.36, "HSE06, relaxed": 2.5}, "calculated_static_permittivity_in_the_correction": 10.0, "charges": [{"charge": "+2", "starting_structures": "31, of which 2 went to another place or bonding", "hydrogen_is": "one H on metal and a hydroxyl", "hydrogen": [{"nearest_O_Å": 2.696, "its_metals": "Ga at 1.72 Å (3 O), Ga at 1.74 Å (3 O)", "other_H_Å": 4.427, "Bader_charge_e": -0.47}, {"nearest_O_Å": 0.977, "next_O_Å": 2.07, "between_those_O_Å": 3.02, "nearest_O's_metals": "In at 2.07 Å (6 O), In at 2.11 Å (6 O)", "other_H_Å": 4.427, "Bader_charge_e": 0.61}], "from_the_chosen_site_Å": 1.91, "film's_change": {"furthest_move": "Zn by 1.61 Å", "move_over_0.5_Å": "2 Zn, 2 Ga and 4 O", "bonds_broken": "1 In–O, 1 Ga–O and 3 Zn–O", "bonds_made": "1 In–O, 2 Ga–O and 3 Zn–O"}, "atoms_within_3.5_Å_xyz": "O -0.53 1.68 -0.11; O -1.13 -1.67 -0.72; H 2.17 0.24 -0.35; H -2.17 -0.24 0.35; O 0.76 -1.59 1.50; Zn -0.60 -0.91 -2.34; Ga 2.25 -0.62 1.14; Zn 1.00 2.73 0.31; O -2.76 0.25 0.96; Ga -0.95 2.07 -1.85; O -0.15 0.84 -2.91; O -0.82 0.66 2.92; Ga -0.41 -1.14 2.87; In -1.82 2.06 1.50; In -0.42 -3.12 0.69; O 2.26 0.65 2.45", "H's_wavenumbers_cm⁻¹": [3511, 1568, 1046, 891, 701, 662], "formation_energy_eV": {"r²SCAN": 2.83, "HSE06": 3.24, "DD-PBE0": 4.39, "HISS": 4.35, "HSE06, relaxed": 3.33}, "of_which_the_images'_correction_in_r²SCAN_eV": 0.44, "to_add_for_a_free_energy_eV": {"note": "Those two gases can't be in equilibrium together. In H₂, water sets a far lower potential for O, which wasn't calculated."}}, {"charge": "+1", "starting_structures": "2, of which 1 gave electrons to the conduction band", "hydrogen_is": "two H on metals", "hydrogen": [{"nearest_O_Å": 2.686, "its_metals": "Ga at 1.60 Å (3 O), Zn at 1.93 Å (3 O)", "other_H_Å": 3.159, "Bader_charge_e": -0.43}, {"nearest_O_Å": 2.527, "its_metals": "Zn at 1.64 Å (3 O)", "other_H_Å": 3.159, "Bader_charge_e": -0.15}], "from_the_chosen_site_Å": 1.35, "film's_change": {"furthest_move": "Zn by 1.50 Å", "move_over_0.5_Å": "3 Zn, 1 O and 1 Ga", "bonds_broken": "4 Zn–O", "bonds_made": "1 Ga–O and 3 Zn–O"}, "formation_energy_eV": {"r²SCAN": 5.65, "HSE06": 6.12, "DD-PBE0": 6.79, "HISS": 6.93}, "of_which_the_images'_correction_in_r²SCAN_eV": 0.06}, {"charge": "0", "starting_structures": "39", "hydrogen_is": "two H on metals", "hydrogen": [{"nearest_O_Å": 2.681, "its_metals": "Ga at 1.59 Å (3 O), Zn at 1.89 Å (3 O)", "other_H_Å": 2.981, "Bader_charge_e": -0.42}, {"nearest_O_Å": 2.89, "its_metals": "Zn at 1.61 Å (3 O)", "other_H_Å": 2.981, "Bader_charge_e": -0.45}], "from_the_chosen_site_Å": 1.21, "film's_change": {"furthest_move": "Zn by 1.57 Å", "move_over_0.5_Å": "3 Zn, 1 O, 1 Ga and 1 In", "bonds_broken": "5 Zn–O", "bonds_made": "1 In–O, 1 Ga–O and 3 Zn–O"}, "H's_wavenumbers_cm⁻¹": [1795, 1543, 820, 638, 581, 556], "formation_energy_eV": {"r²SCAN": 4.32, "HSE06": 4.34, "DD-PBE0": 4.44, "HISS": 4.75, "HSE06, relaxed": 4.34}, "a_lower_form_one_hop_away": {"hop": "from two H on metals to H₂", "barrier_in_r²SCAN_eV": 0.93, "formation_energy_eV": {"r²SCAN": 4.24, "HSE06": 4.26, "DD-PBE0": 4.36, "HISS": 4.64, "HSE06, relaxed": 4.25}}, "to_add_for_a_free_energy_eV": {"note": "Those two gases can't be in equilibrium together. In H₂, water sets a far lower potential for O, which wasn't calculated."}}], "level_(+2/0)_from_the_conduction_edge_eV": {"r²SCAN": 0.75, "HSE06": 0.55, "DD-PBE0": 0.03, "HISS": 0.2, "HSE06, relaxed": 0.51}, "that_level_with_the_lower_forms_one_hop_away_eV": {"r²SCAN": 0.71, "HSE06": 0.51, "DD-PBE0": -0.02, "HISS": 0.15, "HSE06, relaxed": 0.46}, "stable_charge_at_the_conduction_edge,_before_any_hop": {"r²SCAN": "+2", "HSE06": "+2", "DD-PBE0": "+2", "HISS": "+2", "HSE06, relaxed": "+2"}, "those_methods_agree_on_it": true, "formation_energy_of_this_site's_vacancy_with_no_H,_before_any_settling_elsewhere,_by_charge_eV": {"+2": {"r²SCAN": 3.56, "HSE06": 3.73, "DD-PBE0": 4.8, "HISS": 4.61, "HSE06, relaxed": 3.81}, "0": {"r²SCAN": 4.25, "HSE06": 4.13, "DD-PBE0": 4.25, "HISS": 4.56, "HSE06, relaxed": 4.13}}, "energy_of_filling_it_from_H₂,_for_each_H,_with_electrons_at_the_conduction_edge_eV": {"from charge 0 to 0": {"r²SCAN": 0.04, "HSE06": 0.1, "DD-PBE0": 0.1, "HISS": 0.1, "HSE06, relaxed": 0.11}, "from charge +2 to 0": {"r²SCAN": 0.38, "HSE06": 0.3, "DD-PBE0": -0.18, "HISS": 0.07, "HSE06, relaxed": 0.26}}, "repeats": [{"method": "Exact exchange with RPA correlation in our DFT code, on r²SCAN's orbitals, with a screening cutoff of 200 eV and at the same k-point and structures. The program warns of so coarse a mesh, but in one InGaZnO₄ cell a 2×2×2 one moved a level and two barriers by under 0.01 eV (about 1% of a barrier). The gap and the edge are G₀W₀'s, on r²SCAN, with a 2×2×2 mesh and a screening cutoff of 100 eV, and the images' correction is r²SCAN's.", "cell's_gap_eV": 3.03, "level_(+2/0)_from_the_conduction_edge_eV": 0.09}], "notes": ["At charge +2, the film doesn't go back once the defect is undone, but in r²SCAN stays 0.39 eV over where it began.", "At charge +1, relaxing in HSE06 led to another structure, with a move of 0.8 Å, so that has no value.", "At charge 0, the film doesn't go back once the defect is undone, but in r²SCAN stays 0.70 eV over where it began.", "In DD-PBE0, the other charge is the stable one after that hop."], "note_on_the_runs": "A run of rough relaxations has up to four, with the time of all and the steps of the longest.", "run_times": ["rough r²SCAN relaxations of a search, in our DFT code, 36 runs (168 to 169 atoms): 51 to 792 s each on 8 vCPUs (AMD EPYC).", "relaxations with a learned potential, and not DFT, 2 runs (169 atoms): 7 s each on one shared H100.", "r²SCAN relaxation and single point, in our DFT code, 5 runs (168 to 169 atoms): 209 to 507 s each on 8 vCPUs (AMD EPYC).", "single points in HSE06, DD-PBE0, HISS, with the search for lower states, in our DFT code, 4 runs (168 to 169 atoms): 42 to 184 s each on one H200.", "HSE06 relaxation and single point, in our DFT code, 4 runs (168 to 169 atoms): 22 to 59 s each on one H200.", "r²SCAN force constants by finite differences, in our DFT code, 3 runs (168 to 169 atoms): 281 to 996 s each on 8 vCPUs (AMD EPYC).", "the molecule O₂ in each method, in our DFT code (2 atoms): 46 s on one H200.", "the molecule H₂ in each method, in our DFT code (2 atoms): 47 s on one H200.", "single point with r²SCAN, then GW, in our DFT code (168 atoms): 41 s on one H200.", "single point with r²SCAN, then the RPA, in our DFT code, 2 runs (169 atoms): 108 to 109 s each on one H200.", "r²SCAN relaxation and single point, in our DFT code (168 atoms): 15 s on one H200.", "single points in r²SCAN, HSE06, DD-PBE0, HISS, with the search for lower states, in our DFT code (168 atoms): 134 s on one H200.", "single points in HSE06, with the search for lower states, in our DFT code (168 atoms): 38 s on one H200."]}